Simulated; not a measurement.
{"material": "amorphous Si₆₈Ca₃₂ oxide", "nominal_atomic_percent": {"Ca": 11.94, "O": 62.69, "Si": 25.37}, "how_its_cells_were_made": "The learned potential PET-MAD-S 1.6 cooled 6 melts of about 100 atoms (starting temperature 3700 to 4500 K) at 81 to 98 K/ps, with its pressure corrected to DFT's, to 45% of their starting temperature, and then to 300 K in a few ps. VASP, in r²SCAN+rVV10 without spin, then relaxed each glass's atoms and volume at 0 K. Springs kept the hot anions from pairing. So fast a quench leaves more disorder than a real glass has, and the composition may really crystallise or unmix.", "cell": "Number 1 of 6. One cell's values scatter about the glass's.", "atoms_in_the_cell": {"Ca": 12, "O": 62, "Si": 25}, "structure": {"method": "A learned potential's quench, last relaxed in r²SCAN+rVV10 by our DFT code.", "cubic_cell_side_angstrom": 11.152, "positions_angstrom": {"Ca": [[11.05, 6.01, 9.56], [10.18, 11.15, 9.27], [10.08, 7.84, 4.14], [8.82, 3.79, 10.04], [0.4, 3.0, 0.51], [8.59, 7.88, 7.74], [0.18, 0.03, 6.2], [0.68, 4.7, 3.95], [5.47, 9.66, 10.37], [3.53, 1.62, 10.3], [7.59, 5.72, 4.65], [4.29, 6.18, 3.38]], "O": [[6.79, 2.26, 1.7], [3.23, 10.53, 10.08], [3.06, 8.35, 3.5], [1.63, 8.46, 9.56], [9.08, 5.36, 8.32], [2.5, 1.99, 3.41], [6.04, 4.8, 7.51], [5.7, 0.33, 3.17], [10.69, 1.68, 7.68], [2.61, 10.73, 2.57], [1.92, 2.78, 7.88], [9.01, 0.75, 1.98], [3.4, 9.38, 7.83], [10.8, 2.73, 4.6], [1.75, 6.25, 10.94], [3.9, 5.61, 1.02], [9.01, 1.11, 5.7], [7.5, 8.86, 9.7], [0.01, 4.36, 7.08], [4.18, 1.51, 1.46], [9.53, 5.55, 3.0], [8.22, 2.66, 3.8], [5.86, 0.69, 10.04], [1.69, 1.29, 0.82], [7.82, 5.11, 0.9], [5.02, 9.06, 5.86], [8.58, 1.45, 10.1], [4.7, 9.44, 1.68], [8.77, 3.83, 6.02], [8.39, 7.63, 0.85], [2.76, 7.65, 5.91], [0.98, 6.9, 4.08], [6.58, 6.48, 2.73], [6.07, 6.94, 0.19], [11.05, 3.5, 9.53], [7.14, 10.49, 5.75], [2.58, 3.71, 10.77], [9.33, 9.46, 2.91], [9.39, 9.92, 0.2], [10.3, 5.16, 0.29], [3.93, 7.45, 10.29], [0.84, 9.34, 4.99], [2.98, 4.5, 4.17], [6.8, 3.03, 9.31], [9.88, 7.9, 9.7], [1.1, 10.7, 8.31], [7.37, 0.88, 7.84], [4.42, 2.86, 8.34], [4.98, 2.86, 3.58], [7.14, 10.14, 1.41], [5.09, 4.95, 9.91], [9.65, 6.3, 5.94], [2.34, 8.53, 1.0], [3.48, 4.85, 7.0], [6.33, 9.02, 3.69], [3.53, 2.48, 5.8], [9.31, 10.22, 7.29], [1.47, 4.55, 1.83], [9.35, 3.22, 1.52], [4.71, 7.08, 7.52], [5.37, 5.8, 5.23], [7.49, 7.86, 5.72]], "Si": [[3.14, 9.28, 2.18], [8.8, 10.3, 1.71], [2.64, 1.11, 2.05], [9.3, 2.58, 5.06], [8.2, 0.09, 6.69], [5.99, 10.03, 2.53], [7.15, 1.36, 9.39], [4.76, 6.17, 10.88], [5.45, 1.78, 2.47], [2.3, 9.87, 8.94], [5.59, 3.92, 8.77], [9.34, 4.92, 1.54], [6.54, 9.06, 5.3], [1.82, 8.12, 4.65], [0.3, 3.02, 8.04], [9.65, 4.99, 6.85], [3.95, 8.31, 6.78], [7.22, 6.58, 1.29], [4.88, 5.66, 6.72], [2.4, 4.92, 0.62], [8.34, 2.17, 2.26], [2.39, 7.73, 10.76], [3.28, 3.25, 7.2], [8.76, 8.52, 10.66], [3.48, 3.01, 4.25]]}}, "density": {"method": "The volume that VASP's r²SCAN+rVV10 gave after the learned potential's quench.", "known_error": "It was 4% from the measured density (root mean square) in 45 oxide glasses and dense films.", "g_per_cm3": 2.6}, "thermal_conductivity": {"method": "Calculated by the harmonic theory of Allen and Feldman, in r²SCAN+rVV10 without spin, by our plane-wave PAW DFT code. That relaxed the cell's atoms again at its volume, to 0.003 eV/Å, and found its force constants by perturbation theory, at 500 eV and Γ. They were interpolated to 4×4×4 wavevectors, with the long-ranged forces of the Born charges. A mode's diffusivity sums its couplings to the others by the heat flux, and we gave that sum's delta function a Gaussian's standard deviation of 1.4 meV, which is four spacings of the lower half of the modes. The modes have Bose–Einstein statistics, and the structure is frozen at every temperature. Anharmonicity, the long free paths of sound waves, any electrons' heat and a film's interfaces are left out.", "known_error": "It usually reads low, and it failed its check on films. For about 55 bulk oxide glasses at room temperature, it gave a median 0.8 of the measured value, and 0.65 to 1.1 for eight in ten. About a quarter of those were measured as diffusivities, which we multiplied by our own heat capacities. For 19 oxide and nitride films the median was 0.8 too, but that range was 0.5 to 1.6, and it predicted the changes between one laboratory's films no better than assuming none. In–Zn and In–Ga–Zn oxides read 0.45 to 0.75, and no oxide of Hf or Zr could be checked. Other temperatures are nearly unchecked, and the cold values can be much lower still, as Si₃N₄'s was at 100 K.", "at_300_k_w_per_m_k": 0.825, "along_x_y_and_z_at_300_k_w_per_m_k": [0.762, 0.873, 0.839], "by_temperature_w_per_m_k": {"100 K": 0.454, "150 K": 0.607, "200 K": 0.706, "250 K": 0.774, "300 K": 0.825, "400 K": 0.894, "500 K": 0.938, "600 K": 0.967}}, "dielectric_response": {"method": "Perturbation theory in r²SCAN+rVV10 by our DFT code, on a shifted 2×2×2 mesh, with the ions' part from the harmonic modes at Γ. One soft mode can dominate that part in a cell.", "known_error": "These weren't themselves checked against measurements. In 356 oxide cells both constants were a median 2% above those of a method in VASP, whose static constant erred by about 25% against measured oxides. That one was 1.6 to 1.8 times too high for five of nine films with much La or Zr, and only 0.4 to 0.6 of the four highest measured constants, those of Nb₂O₅, SrTa₂O₆, LaLuO₃ and a bismuth borate.", "electronic_dielectric_constant": 2.49, "static_dielectric_constant": 6.57, "mean_born_charges_e": {"Ca": 2.36, "O": -1.71, "Si": 3.12}}, "run_times": ["r²SCAN+rVV10 relaxation, perturbation theory with a field and Allen–Feldman sums in our DFT code (99 atoms): 434 s on 16 vCPUs (AMD EPYC)."]}